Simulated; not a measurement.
{"formula": "Zn2Si2SbAs3", "space_group": "C2", "property": "point defect", "of": {"defect": "Al on Zn's site"}, "method": {"name": "HSE06 supercell at one k-point, with the atoms held where r²SCAN left them after a search in PBEsol, and corrected for its size", "program": "VASP 6.6.1, with our DFT code for the band gap and the permittivities, and pydefect 0.10.1 for the correction"}, "notes": ["Charges from +1 to −1 were calculated, in a supercell of 48 atoms whose images lie 10.6 Å apart. There, at one mean-value k-point, away from Γ, VASP relaxed twelve defect structures with PBEsol, and then, with r²SCAN, the best at each charge that the defect held. A relaxation stops, often at its first step in the second functional, once it is predicted to gain under 4 meV more in the first or 8 meV in the second, and that gain is counted. One that runs out of steps may have up to 50 meV left. The size correction (after Kumagai and Oba) uses a static permittivity of 13.1 to 13.9 by axis.", "Only the nearest neighbours are listed, so longer bonds may be left out.", "A shallow level's depth isn't the hybrid's own, since the model takes its mass and permittivity from the study in r²SCAN."], "caution": "Some of these results are doubtful; see the notes after them.", "structure": {"cell": {"a": 12.498, "b": 5.71, "c": 5.738, "beta": 116.67}, "sites": [["Zn", "4c", 0.1306, 0, 0.8673], ["Si", "4c", 0.1291, 0.5255, 0.3906], ["Sb", "2a", 0, 0.2702, 0], ["As", "2b", 0, 0.755, 0.5], ["As", "4c", 0.2499, 0.2658, 0.7359]], "relaxed_in": "r²SCAN", "starting_structure": "a calculated one, made by putting other elements into a structure from the Materials Project or the Crystallography Open Database and relaxing it with the learned potential PET-OMat"}, "values": {"host_band_gap_eV": 1.38, "stable_charges": [1, 0], "transition_levels": [{"charges": "+1/0", "above_valence_band_eV": 1.37, "below_conduction_band_eV": 0.01, "kind": "shallow donor"}]}, "ground_state": {"method": "r²SCAN", "program": "our DFT code", "energy_above_hull_meV_per_atom": 32, "magnetic_order": "none"}, "notes_on_the_results": {"notes": ["VASP then ran HSE06 on three of the defect's structures and on the perfect cell, with the atoms held. Those are the states that were stable in r²SCAN or might become so, and the hybrid hasn't tested any other charge. The valence-band top is the perfect cell's highest level, moved by r²SCAN's step from its k-point to the true top, and the gap of 1.4 eV is HSE06's by our DFT code. These values leave out spin–orbit coupling, which narrows the ground state's gap by 0.09 eV.", "As the Fermi level rises through the gap, the defect's charge goes from +1 to 0. (+1/0) is shallow: no deeper state of its electron was found, and a hydrogen-like model with a calculated band mass of 0.18 free-electron masses binds it by roughly 0.013 eV. No negative state was found to be stable in the gap (though the crossing (+1/−1) lies only 0.18 eV inside the conduction band).", "Counting from the valence-band top, the study from r²SCAN's energies, in the same gap, has (+1/0) shallow, about 0.013 eV from the conduction-band bottom by a hydrogen-like model.", "At a charge of +1, it has 3 As at 2.48 to 2.52 Å and 1 Sb at 2.66 Å, where Zn had 3 As at 2.44 to 2.48 Å and 1 Sb at 2.60 Å.", "In HSE06 some of the charge is in a band at a charge of 0, so that state is left out.", "These further numbers aren't settled. A state at a charge of 0 isn't counted, since some of the charge is in a band. If it is counted, then by HSE06's own states, at +1, 0 and −1, (+1/0) lies 0.22 eV inside the conduction band. The energy of so spread an electron depends on the cell. At its one k-point, the perfect crystal's lowest empty level lies 0.60 eV above the conduction-band bottom, and the electron gains up to 0.12 eV by exchange with itself.", "The remaining notes are on the crystal's structure and ground state.", "Without spin–orbit coupling, a narrow gap in r²SCAN of a compound of Sb, Te, Hg or Tl can be too wide as well as too narrow."], "on_the_method": {"known_error": "Twenty donors' levels were 0.13 eV from measured ones on average, but the eight deeper than 0.1 eV were 0.3 off and the worst 1.2."}}, "run_times": {"this_property": ["Our DFT code, r²SCAN single point (8 atoms, 48 k-points): 6 s on 4 vCPUs (AMD EPYC 9R45).", "Our DFT code, HSE06 single point with band energies (8 atoms, 75 k-points, bands at 2 k-points): 1.7 min on 16 vCPUs (AMD EPYC).", "Our DFT code, r²SCAN single point with band energies (8 atoms, 5×5×5 k-mesh, bands at 4 k-points): 13 s on 4 vCPUs (Intel Xeon 6975P-C).", "Our DFT code, r²SCAN DFPT Γ-point phonons, permittivity and Born charges with their ground state (8 atoms, 128 k-points, 432-point k-mesh for the density and further k-points of its own for the field's response): 4.8 min on 16 vCPUs (AMD EPYC).", "pydefect, finite-size charge corrections, 13 runs: 2 to 3 s each on 4 vCPUs, summing to 36 s.", "Its runs, timed or not, include those on the perfect crystal, and the semilocal search for the defect's structures."]}}